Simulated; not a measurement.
{"series": "Capture at the (+3/+2) level of Mg_Ga in β-Ga₂O₃, alone and with a neighbouring defect", "what_changes": "the neighbour", "about": "These values are gathered from the members' own records, and the series may have further members that aren't given here. A pair of members is compared in the methods that have both. The methods disagree on it if two put it in opposite orders, each by more than any stated margin, and it's otherwise too close to tell if one is within that margin. Signs are counted likewise. A percentage is null where the mean size is within the margin. Agreement between methods doesn't show that they're right.", "quantities": [{"quantity": "the level above the valence band, in eV", "methods_and_checks": ["DFT, in supercells of 120 to 224 sites, with the screened hybrid HSE06, r²SCAN with 1/ε∞ of exact exchange (DD-r²SCAN), the middle-range hybrid HISS and plain r²SCAN. Each has its own band edges and its own curves, along the line between the two charges' minima. A small v is a vacancy. HSE06's levels passed their lab check, missing 55 measured ones, mostly in Si, Ge and GaN, by 0.13 eV on average (10% of the gap), while HISS's and r²SCAN's failed it. HSE06's differences within a host missed by 0.14 eV, nearly their own mean size, its only three in oxides were about 0.4 eV too shallow, and no gate oxide or silicon nitride was checked."], "members": [{"member": "C_O–Mg_Ga", "note": "It lies on site 1 of O's 3 kinds (3 Ga at a mean 1.91 Å in the crystal) and site 2 of Ga's 2 kinds (6 O at a mean 2.00 Å in the crystal). Its own record has further notes. In C_O–Mg_Ga(+3), C has left its site. In C_O–Mg_Ga(+2), C has left its site."}, {"member": "Mg_Ga–N_O", "note": "It lies on site 1 of O's 3 kinds (3 Ga at a mean 1.91 Å in the crystal) and site 2 of Ga's 2 kinds (6 O at a mean 2.00 Å in the crystal). +2 is never the stable charge if another defect of the same atoms counts at +1. Its own record has further notes. In Mg_Ga–N_O(+3), N has left its site. In Mg_Ga–N_O(+2), N has left its site.", "HSE06": 1.5, "DD-r²SCAN": 2.26, "HISS": 2.16, "r²SCAN": 0.6}, {"member": "Mg_Ga–S_O", "note": "It lies on site 1 of O's 3 kinds (3 Ga at a mean 1.91 Å in the crystal) and site 2 of Ga's 2 kinds (6 O at a mean 2.00 Å in the crystal). +2 is never the stable charge. Its own record has further notes. In Mg_Ga–S_O(+3), S has left its site.", "HSE06": 2.62, "DD-r²SCAN": 3.27, "HISS": 3.37, "r²SCAN": 1.53}]}, {"quantity": "the mean of the two charges' relaxation energies, in eV", "methods_and_checks": ["DFT, in supercells of 120 to 224 sites, with the screened hybrid HSE06, r²SCAN with 1/ε∞ of exact exchange (DD-r²SCAN), the middle-range hybrid HISS and plain r²SCAN. Each has its own band edges and its own curves, along the line between the two charges' minima. A small v is a vacancy. These missed their lab check: 20 in HSE06, mostly in GaN, were too large by 0.17 eV on average (53% of their mean), as an offset and not a factor, though changes within a host were good to 28%."], "members": [{"member": "C_O–Mg_Ga", "note": "It lies on site 1 of O's 3 kinds (3 Ga at a mean 1.91 Å in the crystal) and site 2 of Ga's 2 kinds (6 O at a mean 2.00 Å in the crystal). Its own record has further notes. In C_O–Mg_Ga(+3), C has left its site. In C_O–Mg_Ga(+2), C has left its site. HSE06's and r²SCAN's rest on an extended curve."}, {"member": "Mg_Ga–N_O", "note": "It lies on site 1 of O's 3 kinds (3 Ga at a mean 1.91 Å in the crystal) and site 2 of Ga's 2 kinds (6 O at a mean 2.00 Å in the crystal). +2 is never the stable charge if another defect of the same atoms counts at +1. Its own record has further notes. In Mg_Ga–N_O(+3), N has left its site. In Mg_Ga–N_O(+2), N has left its site. r²SCAN's rests on an extended curve.", "HSE06": 1.63, "DD-r²SCAN": 1.73, "r²SCAN": 1.49}, {"member": "Mg_Ga–S_O", "note": "It lies on site 1 of O's 3 kinds (3 Ga at a mean 1.91 Å in the crystal) and site 2 of Ga's 2 kinds (6 O at a mean 2.00 Å in the crystal). +2 is never the stable charge. Its own record has further notes. In Mg_Ga–S_O(+3), S has left its site. HSE06's, DD-r²SCAN's, HISS's and r²SCAN's rest on an extended curve.", "HSE06": 2.77, "DD-r²SCAN": 2.87, "HISS": 3.04, "r²SCAN": 2.43}]}, {"quantity": "the classical barrier to capturing an electron, in eV, where the level is in the gap and the curves give one under 2.5", "methods_and_checks": ["DFT, in supercells of 120 to 224 sites, with the screened hybrid HSE06, r²SCAN with 1/ε∞ of exact exchange (DD-r²SCAN), the middle-range hybrid HISS and plain r²SCAN. Each has its own band edges and its own curves, along the line between the two charges' minima. A small v is a vacancy. These missed their lab check: half of 16 in HSE06 were 0.12 to 2.3 eV where the measured activation energy is under 0.09, so a high one doesn't show that the real capture is slow."], "members": [{"member": "C_O–Mg_Ga", "note": "It lies on site 1 of O's 3 kinds (3 Ga at a mean 1.91 Å in the crystal) and site 2 of Ga's 2 kinds (6 O at a mean 2.00 Å in the crystal). Its own record has further notes. In C_O–Mg_Ga(+3), C has left its site. In C_O–Mg_Ga(+2), C has left its site. HSE06's and r²SCAN's rest on an extended curve.", "HSE06": 0.0}, {"member": "Mg_Ga–N_O", "note": "It lies on site 1 of O's 3 kinds (3 Ga at a mean 1.91 Å in the crystal) and site 2 of Ga's 2 kinds (6 O at a mean 2.00 Å in the crystal). +2 is never the stable charge if another defect of the same atoms counts at +1. Its own record has further notes. In Mg_Ga–N_O(+3), N has left its site. In Mg_Ga–N_O(+2), N has left its site."}, {"member": "Mg_Ga–S_O", "note": "It lies on site 1 of O's 3 kinds (3 Ga at a mean 1.91 Å in the crystal) and site 2 of Ga's 2 kinds (6 O at a mean 2.00 Å in the crystal). +2 is never the stable charge. Its own record has further notes. In Mg_Ga–S_O(+3), S has left its site. HSE06's, DD-r²SCAN's, HISS's and r²SCAN's rest on an extended curve.", "HISS": 0.08}]}, {"quantity": "the classical barrier to capturing a hole, in eV, where the level is in the gap and the curves give one under 2.5", "methods_and_checks": ["DFT, in supercells of 120 to 224 sites, with the screened hybrid HSE06, r²SCAN with 1/ε∞ of exact exchange (DD-r²SCAN), the middle-range hybrid HISS and plain r²SCAN. Each has its own band edges and its own curves, along the line between the two charges' minima. A small v is a vacancy. These missed their lab check: half of 16 in HSE06 were 0.12 to 2.3 eV where the measured activation energy is under 0.09, so a high one doesn't show that the real capture is slow."], "members": [{"member": "C_O–Mg_Ga", "note": "It lies on site 1 of O's 3 kinds (3 Ga at a mean 1.91 Å in the crystal) and site 2 of Ga's 2 kinds (6 O at a mean 2.00 Å in the crystal). Its own record has further notes. In C_O–Mg_Ga(+3), C has left its site. In C_O–Mg_Ga(+2), C has left its site.", "r²SCAN": 0.0}, {"member": "Mg_Ga–N_O", "note": "It lies on site 1 of O's 3 kinds (3 Ga at a mean 1.91 Å in the crystal) and site 2 of Ga's 2 kinds (6 O at a mean 2.00 Å in the crystal). +2 is never the stable charge if another defect of the same atoms counts at +1. Its own record has further notes. In Mg_Ga–N_O(+3), N has left its site. In Mg_Ga–N_O(+2), N has left its site.", "HSE06": 0.0, "DD-r²SCAN": 0.05, "HISS": 0.03}, {"member": "Mg_Ga–S_O", "note": "It lies on site 1 of O's 3 kinds (3 Ga at a mean 1.91 Å in the crystal) and site 2 of Ga's 2 kinds (6 O at a mean 2.00 Å in the crystal). +2 is never the stable charge. Its own record has further notes. In Mg_Ga–S_O(+3), S has left its site.", "HSE06": 0.01, "DD-r²SCAN": 0.0, "HISS": 0.0}]}]}